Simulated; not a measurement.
{"formula": "CsPdCl3", "space_group": "Ibam", "property": "Seebeck coefficient against doping and temperature", "of": {"carriers": "electrons"}, "method": {"name": "Boltzmann equation at a constant relaxation time, on HSE06's bands with spin–orbit coupling, as our own script fitted them to its levels and r²SCAN's", "program": "The DFT code and BoltzTraP2 26.3.1", "known_error": "In our only tests with gaps over 1 eV in r²SCAN, on three oxides and TiCoSb, whose gaps reach 2.2 eV, it fell short of all 14 measured coefficients, typically by a third. Our checks add no k-points between the lines that a note describes, so a value can occasionally be off by several times what they show, above all where many bands cross near an edge, as in a supercell."}, "notes": ["Each mass is that of one parabolic band with as many electrons and the same conductivity or Seebeck coefficient.", "While one sign of carrier conducts, the coefficient depends on how the relaxation time changes with energy, and not on its length. The second set of values has scattering in proportion to the density of states, which in doped crystals missed measurements by more, nearly always falling short, and sometimes had the wrong sign.", "The highest power factor is sought among the dopings of 10¹⁷ to 10²¹ per cm³ that give the coefficient the carriers' own sign, and leave the Fermi level within 0.5 eV of the gap.", "Doping only moves the Fermi level in the static crystal's bands, which is crude at 10²¹ per cm³. Phonon drag and polarons are left out, and whether the crystal can be so doped or so heated isn't calculated.", "The remaining notes are on the crystal's structure and ground state.", "In our tests on compounds of Rh, Ir, Pd, Pt or Au with oxygen or a halogen, the gap in r²SCAN+rVV10 was typically 30 to 50% narrower than HSE06's, which may itself be too wide."], "caution": "Some of these results are doubtful; see the notes after them.", "structure": {"cell": {"a": 10.597, "b": 13.689, "c": 8.204}, "sites": [["Cs", "8g", 0, 0.1767, 0.25], ["Pd", "8j", 0.1462, 0.4487, 0], ["Cl", "8j", 0.062, 0.6064, 0], ["Cl", "8j", 0.1522, 0.0065, 0], ["Cl", "8j", 0.2215, 0.292, 0]], "relaxed_in": "r²SCAN+rVV10", "starting_structure": "a calculated one from the Materials Project"}, "values": {"net_doping_per_cm3": [1e+18, 1e+19, 1e+20, 1e+21], "seebeck_coefficient_microvolt_per_K": {"300 K": [-659, -462, -273, -116], "600 K": [-742, -544, -346, -150], "900 K": [-768, -569, -371, -170]}, "seebeck_coefficient_with_scattering_by_density_of_states_microvolt_per_K": {"300 K": [-557, -360, -171, -58], "600 K": [-683, -485, -291, -124], "900 K": [-745, -547, -350, -167]}, "seebeck_coefficient_by_axis_microvolt_per_K": {"a": {"300 K": [-664, -466, -277, -110], "600 K": [-736, -538, -339, -140], "900 K": [-758, -560, -361, -158]}, "b": {"300 K": [-656, -459, -274, -141], "600 K": [-763, -564, -368, -176], "900 K": [-791, -593, -394, -195]}, "c": {"300 K": [-590, -392, -199, null], "600 K": [-671, -473, -275, null], "900 K": [null, null, null, null]}}, "conductivity_over_relaxation_time_1e18_per_ohm_m_s": {"300 K": [0.0099, 0.098, 0.93, 7.0], "600 K": [0.0063, 0.062, 0.61, 5.2], "900 K": [0.0047, 0.047, 0.46, 4.1]}, "conductivity_over_relaxation_time_by_axis_1e18_per_ohm_m_s": {"a": {"300 K": [0.021, 0.21, 2.0, 15], "600 K": [0.013, 0.13, 1.3, 11], "900 K": [0.0095, 0.095, 0.93, 8.1]}, "b": {"300 K": [0.0076, 0.075, 0.7, 5.3], "600 K": [0.0052, 0.052, 0.52, 4.7], "900 K": [0.0044, 0.044, 0.43, 4.1]}, "c": {"300 K": [0.0012, 0.011, 0.098, 0.37], "600 K": [0.0004, 0.004, 0.038, null], "900 K": [null, null, null, null]}}, "fermi_level_above_the_conduction_band_bottom_eV": {"300 K": [-0.13, -0.07, -0.01, 0.07], "600 K": [-0.33, -0.21, -0.09, 0.04], "900 K": [-0.55, -0.38, -0.19, 0.0]}, "conductivity_mass_in_electron_masses": {"300 K": [2.9, 2.9, 3.0, 4.0], "600 K": [4.5, 4.5, 4.6, 5.4], "900 K": [6.0, 6.0, 6.1, 6.9]}, "seebeck_mass_in_electron_masses": {"300 K": [3.6, 3.6, 3.8, 4.3], "600 K": [3.4, 3.4, 3.4, 3.1], "900 K": [2.8, 2.8, 2.8, 2.4]}, "highest_power_factor_over_relaxation_time_1e10_W_per_m_K2_s": {"300 K": 10, "600 K": 13, "900 K": 12}, "doping_at_that_power_factor_per_cm3": {"300 K": 6e+20, "600 K": 6e+20, "900 K": 7e+20}, "seebeck_coefficient_at_that_power_factor_microvolt_per_K": {"300 K": -151, "600 K": -190, "900 K": -197}, "gap_of_these_bands_eV": 3.05}, "ground_state": {"method": "r²SCAN+rVV10", "program": "dft", "energy_above_hull_meV_per_atom": 48, "magnetic_order": "none"}, "notes_on_the_results": {"notes": ["The bands are r²SCAN's, corrected by a fit to HSE06's own levels at 35 k-points. Near the edges the fit misses a point that is left out of it by about 6 meV, on average.", "The bands have a gap of 3.05 eV, against a gap of 1.66 eV in r²SCAN with spin–orbit coupling.", "Within 0.3 eV of their bottom, the conduction bands have minima at the zone-boundary point k = (0, 1, 0) (one valley) and at the zone-boundary point k = (0, 0.5, 0.5) (one valley, 0.08 eV higher). Here k is in the reciprocal axes of the conventional cell. Valleys with a barrier of under 15 meV between them count as one. Where two bands cross, the interpolation can make the crossing look like a valley.", "The sums count the calculated bands' states within 1.2 eV of the band edges, with BoltzTraP2's limit on the Fermi function's argument (fd._FD_XMAX) set to 60. For the second set, our script finds the mean squared velocity at each energy in bins of 0.005 meV, on up to eight randomly shifted k-meshes.", "BoltzTraP2 interpolated the bands from 489 k-points that symmetry leaves distinct, and misses further points near the edges by about 1 meV. The crystal's lattice planes lie up to 8.4 Å apart, so each k-point near a band edge was put on a line of 16 across the zone, at right angles to those planes. As a check, the sums were repeated with lines of half as many, with other random shifts. That changes the given tables of Seebeck coefficients and conductivities by 4% or less, with a coefficient's size taken as at least 86 μV/K and at most 500. Any that it changes by over 5%, or doesn't give, is null, as is an axis's coefficient wherever its conductivity is. So is any mass or power factor that rests on one, or itself changes by over 10%, or whose best doping isn't settled. The values along an axis are null wherever it conducts under 2% as well as the best, since the fit's errors of a few meV can exceed the bands' own dispersion along it.", "The values without an axis are for grains of all orientations side by side. It can conduct under 5% as well along c as it does at best, so the coefficient there is of little use.", "The remaining notes are on the crystal's structure and ground state.", "The crystal lies 48 meV per atom above another structure of this formula, one from the Materials Project in space group Pm-3m."]}, "run_times": {"this_property": ["r²SCAN single point, 2 runs (20 atoms): 16 s (3×3×3 k-mesh) and 25 s (72 k-points) on 4 vCPUs (AMD EPYC).", "r²SCAN single point with band energies (20 atoms, 3×3×3 k-mesh, bands at 35 k-points): 11 s on 16 vCPUs (AMD EPYC).", "r²SCAN single point with band energies (20 atoms, 3×3×3 k-mesh, bands at 4 k-points): 17 s on 4 vCPUs (AMD EPYC).", "r²SCAN+SOC single point with band energies, 5 runs (20 atoms, 3×3×3 k-mesh): from 19 s (bands at 17 k-points) to 92 s (bands at 56 k-points) on 16 vCPUs, summing to 3.5 min.", "Gaussian-process model of a hybrid's correction to the bands, 3 runs: 1 to 2 s each on 4 vCPUs (AMD EPYC), summing to 4 s.", "HSE06+SOC single point with band energies, 4 runs (20 atoms, 2×2×2 k-mesh, light settings): from 1.9 min (bands at 6 k-points) to 2.5 min (bands at 9 k-points) on 32 vCPUs (Intel Xeon), summing to 8.6 min.", "r²SCAN+SOC single point with band energies, 6 runs (20 atoms, 3×3×3 k-mesh): from 74 s (bands at 74 k-points) to 4.0 min (bands at 75 k-points) on 16 vCPUs (Intel Xeon), summing to 17 min.", "BoltzTraP2, band interpolation and Boltzmann transport, 2 runs (20 atoms, 21 bands): 19 s (489 irreducible k-points) and 20 s (217 irreducible k-points) on 4 vCPUs (AMD EPYC).", "BoltzTraP2, band interpolation and search for valleys (20 atoms, 21 bands, 49 irreducible k-points): 4 s on 4 vCPUs (AMD EPYC).", "Together these used 10 vCPU-hours."]}}